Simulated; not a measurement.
{"formula": "Ba2ErNbO6", "space_group": "Fm-3m", "property": "electric field gradients and quadrupole couplings", "method": {"name": "r²SCAN", "program": "our DFT code", "known_error": "In our tests on 74 crystals, 83 quadrupole couplings of various elements lay typically 10% from the measured ones, and within 25% four times in five, though small ones can be far off."}, "notes": ["The gradients are for atoms at rest. Vzz is the tensor's principal value of largest size. A coupling is the size of eQVzz/h, for the isotope's tabulated quadrupole moment Q (Stone, IAEA, INDC(NDS)-0833, 2021).", "Any hyperfine field from the 4f moments of Er is left out.", "The remaining notes are on the crystal's structure and ground state.", "Er is calculated as trivalent, with its 4f electrons held in the core, so their moment and levels are left out. Its PAW file is pslibrary's, regenerated with an added f projector that was set by agreement with VASP.", "The gap in r²SCAN is usually too narrow, but the 4f levels that are left out, above all Pr's and Tb's, can really lie inside a wide gap, and make the real one narrower still."], "structure": {"cell": {"a": 8.419}, "sites": [["Ba", "8c", 0.25, 0.25, 0.25], ["Er", "4a", 0, 0, 0], ["Nb", "4b", 0.5, 0.5, 0.5], ["O", "24e", 0.2629, 0, 0]], "relaxed_in": "r²SCAN", "starting_structure": "a calculated one from the Materials Project"}, "values": {"sites": {"Ba": {"Vzz_1e21_V_per_m2": 0.0}, "Er": {"Vzz_1e21_V_per_m2": 0.0}, "Nb": {"Vzz_1e21_V_per_m2": 0.0}, "O": {"Vzz_1e21_V_per_m2": -1.05, "asymmetry": 0.0, "Vzz_axis": "along ⟨100⟩ (along its bonds to Er and Nb)", "isotope": "17O", "quadrupole_coupling_size_MHz": 0.649, "highest_NQR_line_MHz": 0.195}}}, "ground_state": {"method": "r²SCAN", "program": "our DFT code", "energy_above_hull_meV_per_atom": 0, "magnetic_order_without_4f_moments": "none"}, "notes_on_the_results": {"notes": ["Among the atoms of O, Vzz lies along 3 different directions.", "By Löwdin's projections, O's p orbital along the axis of Vzz holds 1.66 electrons, and the two across it 1.66 each on average. These counts move charge from anions to cations, so they compare only between sites with like neighbours, and to about 0.03 electron. In our tests an imbalance of under 0.2 electron followed the gradient poorly."]}, "run_times": {"this_property": ["Our DFT code, r²SCAN single point with electric field gradients (10 atoms, 7×7×7 k-mesh): 6 s on 4 vCPUs (AMD EPYC).", "Our DFT code, r²SCAN single point (10 atoms, 7×7×7 k-mesh): 8 s on 4 vCPUs (AMD EPYC).", "Together these used 56 vCPU-seconds."]}}